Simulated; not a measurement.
{"material": "amorphous Al₂O₃", "defect": "Pd in place of Al", "method": "These results are calculated by density functional theory, in the hybrid HSE06 unless a key names another functional. The film is modelled by 6 periodic cells, with no surface, which were chosen from 8 for a low energy and a wide gap. First the learned potential PET-MAD-S 1.6 quenched them from the melt at about 60 K/ps, with springs to keep hot anions from pairing. r²SCAN then aged each by keeping whichever of over 100 local disturbances lowered it, and r²SCAN+rVV10 relaxed it to zero stress. Plain r²SCAN then relaxed its atoms once more. Each site is a random Al atom of a cell. The film only relaxes about the defect, and isn't melted or annealed with it, so an impurity that was there during growth may be bonded otherwise. Our plane-wave PAW DFT code relaxed each charge at fixed volume and spin, first in r²SCAN (500 eV) from distorted starts and from the neighbouring charges' structures, and then in HSE06 (450 eV) from the best of those, at the k-point (¼, ¼, ¼), with Γ too for the band edges. Spin–orbit coupling and zero-point motion are left out. Charged cells have Kumagai and Oba's correction, and vertical levels that of Gake et al., both in our own code, with the film's dielectric constants from perturbation theory in r²SCAN, at Γ in one to three of its cells.", "known_error": "In our tests, mostly on vacancies, H and main-group guests in oxides and nitrides, a site's thermodynamic level in HSE06 moved by 0.05 eV in VASP at the same structures (root mean square), by 0.2 in a cell four times as large, and by 0.2 with 60% more starts, which moved a mean of six sites by 0.1. Most hardly moved, and a few by 1 eV or more. Those starts moved HSE06's vertical levels by 0.4 eV, and formation energies in both HSE06 and r²SCAN by 0.2, apart from two sites in Si₃N₄. Where we compared them, HSE06's gaps of such cells lay from about 1.5 eV under measured ones (SiO₂ and AlN) to about 1 over (Nb₂O₅), so whether a level near an edge is in a real film's gap isn't settled.", "check_against_measurements": "In HSE06, eleven vertical levels in amorphous oxides were 0.9 eV from measured absorption, photoemission and detrapping energies (root mean square), which misses our bar of 0.6, though an absorption also has the attraction that these leave out. The error in a change was 1.2 eV, against 2.1 for predicting none. HSE06's thermodynamic levels in two silicate glasses failed against redox potentials in melts: under 80% of pairs were in order, and changes were worse than predicting none. A melt compensates each charge and these cells don't, and the errors follow the defect's charge, by about 1 eV for each unit.", "definitions": "A level is the Fermi level at which two relaxed charges are equal in energy, whatever barrier lies between them. A vertical level keeps the atoms of its first charge, and has no attraction between electron and hole. Each method's edges are its own highest filled and lowest empty levels of the same cell with nothing added. They can be tail states, and they and the film's own traps can lie on the miscoordinated atoms that a fast quench leaves. U is the level at which a charge gains an electron less that at which it loses one. It is given only at sites where every carrier is on or beside the defect, and the spin on the Pd changes in both steps with no bond between anions made or broken, so its mean needn't be the difference of the mean levels. A carrier counts as spread if under about half of it lies in a sphere of 15 atoms' volume. So small a cell can't hold a shallow, hydrogen-like state. A state with no unpaired electron is spin-restricted. Each method has its own state of each charge, which is the lowest that it found, except that one with a spread carrier has to be 0.7 eV lower to count, and one with a carrier trapped elsewhere 0.5 eV. Charges that weren't tried can be lower, as the film itself can trap further carriers. A bond is any contact within 0.45 Å of the covalent radii's sum that no third atom bridges at over 80°. Formation energies have the Fermi level at the method's own valence edge, and exchange atoms with fcc Pd and fcc Al. They leave out what the glass itself gained, where undoing the defect shows a gain. If the Pd held all the change, its formal valence would be the charge plus 3. An atom's spin or share is that in its Voronoi cell.", "charges_tried": ["+1", "0", "−1", "−2", "−3"], "site": "1 of 6", "place_angstrom": [1.61, 1.05, 4.25], "bonds_of_the_Al_that_was_there_in_r2scan": "O at 1.78, O at 1.82, O at 1.88, O at 1.90, O at 1.92 Å", "the_host_cells_atoms_by_number_of_bonds_in_r2scan": {"Al": {"4": 16, "5": 25, "6": 3}, "O": {"3": 57, "4": 9}}, "structure_before_relaxing_made_from_the_r2scan_host": {"lattice_angstrom": [[10.449, 0.259, -0.019], [0.262, 10.756, 0.165], [-0.018, 0.166, 10.526]], "positions_angstrom": {"Al1": [6.58, 10.98, 6.12], "Al2": [1.52, 3.31, 2.31], "Al3": [10.37, 10.93, 10.51], "Al4": [8.77, 9.14, 6.63], "Al5": [0.96, 8.06, 4.69], "Al6": [7.98, 6.15, 5.68], "Al7": [7.41, 5.79, 0.95], "Al8": [8.69, 9.91, 3.99], "Al9": [6.87, 8.11, 9.58], "Al10": [3.22, 6.97, 6.41], "Al11": [0.59, 3.12, 9.96], "Al12": [7.49, 10.69, 8.89], "Al13": [1.97, 8.17, 0.34], "Al14": [7.81, 3.78, 6.49], "Al15": [9.69, 1.61, 2.25], "Al16": [3.84, 7.44, 8.91], "Al17": [6.01, 8.2, 6.85], "Al18": [8.77, 5.45, 8.91], "Al19": [4.64, 2.1, 4.0], "Al20": [2.36, 0.94, 8.54], "Al21": [9.95, 7.95, 9.27], "Al22": [9.3, 7.01, 3.03], "Al23": [0.28, 5.63, 0.72], "Al24": [6.92, 1.86, 1.5], "Al25": [3.53, 3.02, 10.41], "Al26": [8.29, 2.46, 8.82], "Al27": [2.07, 0.73, 1.0], "Al28": [0.48, 2.52, 6.94], "Al29": [1.43, 8.69, 7.69], "Al30": [2.34, 6.33, 3.1], "Al31": [4.79, 7.46, 1.51], "Al32": [3.37, 9.71, 3.6], "Al33": [5.03, 2.28, 7.23], "Al34": [3.55, 10.23, 6.75], "Al35": [7.92, 4.07, 3.42], "Al36": [2.69, 4.0, 5.0], "Al37": [4.94, 5.2, 5.42], "Al38": [5.03, 4.35, 2.28], "Al39": [3.0, 4.25, 7.91], "Al40": [9.11, 1.53, 5.36], "Al41": [6.05, 3.78, 9.64], "Al42": [5.94, 10.16, 3.1], "Al43": [8.3, 9.64, 1.15], "O44": [1.94, 4.58, 3.37], "O45": [7.37, 9.26, 7.85], "O46": [2.87, 2.28, 4.47], "O47": [5.61, 1.81, 5.51], "O48": [8.24, 3.07, 4.85], "O49": [7.26, 5.09, 9.97], "O50": [0.45, 1.38, 5.6], "O51": [5.01, 6.96, 5.99], "O52": [10.07, 8.86, 7.75], "O53": [2.48, 8.13, 3.67], "O54": [6.75, 4.95, 2.36], "O55": [8.8, 0.74, 9.12], "O56": [8.7, 5.3, 7.07], "O57": [3.09, 5.77, 5.11], "O58": [8.58, 5.74, 4.06], "O59": [0.42, 1.44, 0.49], "O60": [3.13, 1.2, 10.1], "O61": [4.38, 0.35, 3.52], "O62": [6.9, 3.4, 7.97], "O63": [2.2, 10.81, 2.81], "O64": [1.96, 10.34, 7.85], "O65": [0.55, 2.14, 3.14], "O66": [9.4, 3.76, 9.33], "O67": [7.03, 10.84, 1.94], "O68": [7.63, 7.79, 6.01], "O69": [8.44, 10.92, 6.26], "O70": [6.68, 4.94, 5.61], "O71": [0.93, 1.95, 8.52], "O72": [2.21, 3.86, 9.5], "O73": [0.57, 3.97, 1.0], "O74": [9.1, 6.2, 1.45], "O75": [1.55, 7.63, 6.25], "O76": [3.39, 8.48, 7.52], "O77": [3.28, 6.01, 8.01], "O78": [5.64, 2.51, 2.51], "O79": [9.16, 0.23, 1.28], "O80": [1.66, 3.81, 6.61], "O81": [7.11, 9.7, 10.31], "O82": [8.29, 7.22, 9.16], "O83": [4.59, 4.06, 4.02], "O84": [6.38, 7.2, 0.72], "O85": [4.09, 6.06, 2.31], "O86": [1.51, 6.75, 1.33], "O87": [4.86, 3.98, 0.5], "O88": [5.26, 9.76, 6.36], "O89": [4.51, 3.19, 8.81], "O90": [9.11, 2.58, 7.05], "O91": [0.46, 6.75, 3.66], "O92": [5.56, 7.6, 8.55], "O93": [9.7, 9.16, 10.57], "O94": [8.35, 2.8, 2.16], "O95": [4.81, 8.87, 2.59], "O96": [3.57, 1.15, 7.28], "O97": [8.56, 8.64, 2.68], "O98": [4.19, 3.9, 6.51], "O99": [6.98, 2.36, 10.28], "O100": [3.71, 7.99, 10.61], "O101": [1.62, 10.07, 10.91], "O102": [6.21, 0.95, 7.76], "O103": [2.65, 10.26, 5.2], "O104": [9.19, 0.72, 3.74], "O105": [2.79, 2.45, 1.48], "O106": [7.01, 10.05, 4.48], "O107": [9.82, 9.03, 5.05], "O108": [10.35, 6.18, 9.54], "O109": [1.44, 7.9, 9.27], "Pd110": [1.61, 1.05, 4.25]}}, "gap_in_hse06_ev": 5.67, "gap_in_r2scan_ev": 4.57, "levels": [{"charges": "+1/0", "above_valence_edge_in_hse06_ev": 1.5, "below_conduction_edge_in_hse06_ev": 4.17, "above_valence_edge_in_r2scan_ev": 0.93}, {"charges": "0/−1", "above_valence_edge_in_hse06_ev": 2.94, "below_conduction_edge_in_hse06_ev": 2.73, "above_valence_edge_in_r2scan_ev": 2.31}, {"charges": "−1/−2", "above_valence_edge_in_hse06_ev": 4.55, "below_conduction_edge_in_hse06_ev": 1.12, "above_valence_edge_in_r2scan_ev": 3.55}, {"charges": "−2/−3", "above_valence_edge_in_hse06_ev": 4.18, "below_conduction_edge_in_hse06_ev": 1.49, "above_valence_edge_in_r2scan_ev": 3.43}, {"charges": "−1/−3", "above_valence_edge_in_hse06_ev": 4.36, "below_conduction_edge_in_hse06_ev": 1.31, "above_valence_edge_in_r2scan_ev": 3.49}], "vertical_levels": [{"from_charge": "+1", "to_charge": "0", "above_valence_edge_in_hse06_ev": 2.91, "below_conduction_edge_in_hse06_ev": 2.76}, {"from_charge": "0", "to_charge": "+1", "above_valence_edge_in_hse06_ev": 0.26, "below_conduction_edge_in_hse06_ev": 5.41}, {"from_charge": "0", "to_charge": "−1", "above_valence_edge_in_hse06_ev": 4.45, "below_conduction_edge_in_hse06_ev": 1.23}, {"from_charge": "−1", "to_charge": "0", "above_valence_edge_in_hse06_ev": 1.41, "below_conduction_edge_in_hse06_ev": 4.26}, {"from_charge": "−1", "to_charge": "−2", "above_valence_edge_in_hse06_ev": 6.59, "below_conduction_edge_in_hse06_ev": -0.92, "notes_on_hse06": ["Here it lies within the conduction band."]}, {"from_charge": "−2", "to_charge": "−1", "above_valence_edge_in_hse06_ev": 2.51, "below_conduction_edge_in_hse06_ev": 3.16}, {"from_charge": "−2", "to_charge": "−3", "above_valence_edge_in_hse06_ev": 6.64, "below_conduction_edge_in_hse06_ev": -0.97, "notes_on_hse06": ["Here it lies within the conduction band."]}, {"from_charge": "−3", "to_charge": "−2", "above_valence_edge_in_hse06_ev": 2.97, "below_conduction_edge_in_hse06_ev": 2.7}], "u_by_charge_in_hse06_ev": {"0": 1.44, "−1": 1.61, "−2": -0.37}, "states_in_hse06": [{"charge": "+1", "unpaired_electrons": 0, "carriers": "on or beside the defect", "lowest_of_the_charges_tried_at_fermi_levels": "below 1.50 eV", "formation_energy_in_r2scan_ev": 7.08, "correction_included_in_hse06_ev": 0.39, "bonds_of_the_added_Pd": "O at 1.91, O at 1.93, O at 1.94, O at 1.98, O at 2.00, O at 2.46 Å", "other_minima": [{"uncorrected_energy_over_this_in_hse06_ev": 0.99, "unpaired_electrons": 2}], "unpaired_electrons_tried_in_either_method": [0, 2, 4], "starts": {"HSE06": 2, "r²SCAN": 11}, "largest_force_ev_per_angstrom": 0.014, "relaxed_positions_of_atoms_that_moved_over_0.15_angstrom": {"Al28": [0.44, 2.68, 7.03], "O50": [0.44, 1.56, 5.69], "O65": [0.48, 2.29, 3.11], "O104": [9.49, 0.68, 3.78], "Pd110": [1.42, 0.95, 4.17]}}, {"charge": "0", "unpaired_electrons": 1, "carriers": "on or beside the defect", "lowest_of_the_charges_tried_at_fermi_levels": "above 1.50 eV and below 2.94 eV", "formation_energy_in_r2scan_ev": 8.01, "bonds_of_the_added_Pd": "O at 1.95, O at 1.97, O at 2.00, O at 2.02, O at 2.12 Å", "atoms_with_most_spin": [{"atom": "Pd110", "spin": 0.62}, {"atom": "O46", "spin": 0.23, "from_the_added_atom_angstrom": 2.1, "bonds": "Al at 1.78, Al at 1.80, Pd at 2.12 Å"}], "unpaired_electrons_tried_in_either_method": [1, 3], "starts": {"HSE06": 1, "r²SCAN": 11}, "largest_force_ev_per_angstrom": 0.045, "relaxed_positions_of_atoms_that_moved_over_0.15_angstrom": {"O63": [2.32, 10.68, 2.65], "O103": [2.68, 10.07, 5.2], "Pd110": [1.43, 0.83, 4.15]}}, {"charge": "−1", "unpaired_electrons": 0, "carriers": "on or beside the defect", "lowest_of_the_charges_tried_at_fermi_levels": "above 2.94 eV and below 4.36 eV", "formation_energy_in_r2scan_ev": 10.32, "correction_included_in_hse06_ev": 0.04, "bonds_of_the_added_Pd": "O at 1.98, O at 1.99, O at 2.03, O at 2.04 Å", "other_minima": [{"uncorrected_energy_over_this_in_hse06_ev": 0.58, "unpaired_electrons": 2}], "unpaired_electrons_tried_in_either_method": [0, 2], "starts": {"HSE06": 3, "r²SCAN": 17}, "largest_force_ev_per_angstrom": 0.021, "relaxed_positions_of_atoms_that_moved_over_0.15_angstrom": {"Al2": [1.71, 3.2, 2.5], "Al5": [1.06, 8.2, 4.68], "Al36": [2.54, 4.07, 5.01], "O44": [1.82, 4.7, 3.38], "O46": [2.9, 2.61, 4.12], "O63": [2.33, 10.58, 2.58], "O70": [6.69, 5.04, 5.8], "O73": [0.71, 3.92, 1.07], "O83": [4.91, 4.16, 4.0], "O91": [0.44, 6.92, 3.65], "O101": [1.61, 10.07, 10.74], "O103": [2.63, 9.91, 5.2], "O104": [8.95, 0.8, 3.75], "Pd110": [1.32, 0.64, 4.11]}}, {"charge": "−2", "unpaired_electrons": 1, "carriers": "on or beside the defect", "formation_energy_in_r2scan_ev": 13.87, "correction_included_in_hse06_ev": 0.42, "bonds_of_the_added_Pd": "O at 2.09, O at 2.09, O at 2.14, O at 2.49 Å", "atoms_with_most_spin": [{"atom": "Pd110", "spin": 0.74}], "unpaired_electrons_tried_in_either_method": [1, 3], "starts": {"HSE06": 2, "r²SCAN": 16}, "largest_force_ev_per_angstrom": 0.019, "relaxed_positions_of_atoms_that_moved_over_0.15_angstrom": {"Al2": [1.71, 3.18, 2.48], "Al3": [10.29, 11.04, 10.39], "Al5": [1.12, 8.19, 4.71], "Al13": [2.05, 8.47, 0.41], "Al20": [2.17, 0.66, 8.57], "Al27": [2.13, 0.62, 0.79], "Al30": [2.28, 6.35, 2.91], "Al32": [3.41, 9.48, 3.39], "Al33": [4.84, 2.14, 7.17], "Al34": [3.46, 10.13, 6.63], "Al36": [2.5, 4.02, 5.02], "O44": [1.84, 4.69, 3.37], "O46": [2.87, 2.57, 4.1], "O47": [5.44, 1.69, 5.42], "O50": [0.29, 1.37, 5.66], "O53": [2.65, 7.88, 3.68], "O57": [3.15, 5.63, 5.25], "O60": [3.22, 1.14, 9.95], "O61": [4.22, 0.29, 3.36], "O63": [2.51, 9.8, 1.83], "O64": [1.84, 10.26, 7.54], "O65": [0.42, 2.21, 3.09], "O70": [6.69, 5.02, 5.78], "O73": [0.8, 3.97, 1.04], "O79": [9.08, 0.34, 1.18], "O82": [8.33, 7.24, 9.32], "O83": [4.91, 4.13, 3.98], "O85": [4.08, 5.99, 2.17], "O91": [0.45, 6.94, 3.64], "O95": [4.98, 8.73, 2.64], "O96": [3.43, 1.01, 7.25], "O101": [1.57, 10.31, 10.16], "O103": [2.66, 9.77, 5.06], "O104": [8.97, 0.77, 3.7], "O105": [2.8, 2.26, 1.41], "Pd110": [1.37, 0.59, 3.99]}}, {"charge": "−3", "unpaired_electrons": 0, "carriers": "on or beside the defect", "lowest_of_the_charges_tried_at_fermi_levels": "above 4.36 eV", "formation_energy_in_r2scan_ev": 17.3, "correction_included_in_hse06_ev": 1.08, "bonds_of_the_added_Pd": "O at 2.04, O at 2.24, O at 2.30, Al at 2.35 Å", "other_minima": [{"uncorrected_energy_over_this_in_hse06_ev": 0.45, "unpaired_electrons": 0}], "unpaired_electrons_tried_in_either_method": [0, 2], "starts": {"HSE06": 2, "r²SCAN": 21}, "largest_force_ev_per_angstrom": 0.021, "relaxed_positions_of_atoms_that_moved_over_0.15_angstrom": {"Al2": [1.7, 3.14, 2.44], "Al3": [10.34, 11.08, 10.44], "Al4": [8.71, 9.1, 6.78], "Al6": [7.98, 6.22, 5.84], "Al7": [7.54, 5.9, 0.78], "Al8": [8.61, 9.81, 4.15], "Al12": [7.41, 10.82, 8.96], "Al13": [2.07, 8.48, 0.4], "Al14": [7.85, 3.86, 6.66], "Al15": [9.54, 1.63, 2.43], "Al17": [5.85, 8.13, 6.9], "Al19": [4.49, 1.83, 3.82], "Al20": [2.17, 0.67, 8.55], "Al21": [10.04, 8.0, 9.42], "Al26": [8.4, 2.54, 8.92], "Al27": [2.15, 0.63, 0.77], "Al30": [2.22, 6.33, 2.93], "Al32": [3.33, 9.45, 3.35], "Al33": [4.85, 2.14, 7.15], "Al35": [7.42, 4.12, 3.59], "Al36": [2.43, 4.03, 4.98], "Al38": [5.14, 4.4, 2.19], "Al40": [9.04, 1.62, 5.46], "O44": [1.73, 4.66, 3.37], "O45": [7.41, 9.32, 8.06], "O46": [3.03, 2.72, 4.02], "O47": [5.37, 1.6, 5.38], "O48": [8.02, 3.11, 5.02], "O50": [0.3, 1.66, 5.53], "O53": [2.6, 7.84, 3.73], "O54": [6.86, 4.92, 2.03], "O56": [8.89, 5.37, 7.14], "O57": [3.23, 5.57, 5.14], "O58": [8.31, 5.85, 4.14], "O59": [0.53, 1.41, 0.38], "O60": [3.24, 1.14, 9.93], "O61": [4.22, 0.23, 3.14], "O62": [7.03, 3.38, 8.11], "O63": [2.53, 9.77, 1.75], "O64": [1.84, 10.28, 7.49], "O65": [0.54, 2.03, 2.95], "O66": [9.51, 3.82, 9.44], "O68": [7.49, 7.8, 6.27], "O70": [6.68, 5.1, 6.16], "O73": [0.83, 3.99, 1.01], "O78": [5.47, 2.52, 2.47], "O82": [8.34, 7.27, 9.41], "O83": [5.6, 4.44, 3.99], "O85": [4.05, 5.91, 2.18], "O91": [0.37, 6.85, 3.6], "O93": [9.78, 9.27, 10.66], "O94": [8.14, 2.72, 2.43], "O95": [4.95, 8.63, 2.65], "O96": [3.45, 1.03, 7.27], "O98": [4.25, 3.76, 6.47], "O101": [1.59, 10.29, 10.09], "O103": [2.96, 9.97, 5.02], "O104": [9.14, 0.61, 3.87], "O105": [2.82, 2.26, 1.37], "O107": [9.53, 8.73, 5.18], "Pd110": [0.8, -0.24, 4.35]}}]}